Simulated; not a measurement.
{"formula": "LaP", "space_group": "Fm-3m", "property": "core-level binding energy in X-ray photoemission", "of": {"line": "La 3d5/2"}, "method": {"name": "HSE06 without the valence electrons' spin–orbit coupling, with a core electron lifted to the Fermi level on one atom in a supercell of 32 atoms, and the valence electrons relaxed (ΔSCF)", "program": "dft", "known_error": "In our tests without moments, this calculation in HSE06 put 15 measured lines of elements past Ti too low by 0.4 to 2.8 eV, so only differences between one element's crystals should be set against measurements."}, "notes": ["A real line of La is often split, since a hole can change the filling of the f shell or couple to it, and this gives only one energy for it.", "The energies are the calculation's own, with no measured line to set their scale. In the supercell, the DFT code's search for a lower state of the electrons was off. Satellites, vibrations and surfaces are left out."], "caution": "Some of these results are doubtful; see the notes after them.", "structure": {"cell": {"a": 6.05}, "sites": [["La", "4a", 0, 0, 0], ["P", "4b", 0.5, 0.5, 0.5]], "relaxed_in": "r²SCAN+rVV10", "starting_structure": "a measured one from the Crystallography Open Database"}, "values": {"binding_energy_from_the_fermi_level_eV": 826.73, "counted_from": "the Fermi level"}, "ground_state": {"method": "r²SCAN+rVV10", "program": "dft", "energy_above_hull_meV_per_atom": 0, "magnetic_order": "none"}, "notes_on_the_results": {"notes": ["The crystal has few states at the Fermi level, so the lifted electron may raise that level in the supercell, and the energy with it. In r²SCAN such crystals' lines lay up to 0.8 eV above those with the electron taken out.", "The same calculation in plain r²SCAN gives 829.36 eV. Part of that difference is the core's own, and alike in all of the element's crystals.", "The remaining notes are on the crystal's structure and ground state.", "The ground state's bands, in r²SCAN+rVV10, touch or overlap only slightly, and that functional can close a real gap."]}, "run_times": {"this_property": ["HSE06 single point (2 atoms, 432 k-points): 5 s on 16 vCPUs (AMD EPYC).", "HSE06 ΔSCF core-level binding energy from a ground state and a spin-polarised core-hole run (32 atoms, 3×3×3 k-mesh): 10 min on 16 vCPUs (AMD EPYC).", "r²SCAN+rVV10 single point (2 atoms, 432 k-points): 4 s on 4 vCPUs (AMD EPYC).", "r²SCAN single point (2 atoms, 432 k-points): 3 s on 4 vCPUs (AMD EPYC).", "r²SCAN ΔSCF core-level binding energy from a ground state and a spin-polarised core-hole run (32 atoms, 3×3×3 k-mesh): 20 s on 16 vCPUs (AMD EPYC).", "Together these used 2.8 vCPU-hours."]}}